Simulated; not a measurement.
{"formula": "K3AcBr6", "space_group": "P2_1/c", "property": "electric field gradients and quadrupole couplings", "method": {"name": "r²SCAN+rVV10", "program": "dft", "known_error": "In our tests on 74 crystals, 83 quadrupole couplings of various elements lay typically 10% from the measured ones, and within 25% four times in five, though small ones can be far off."}, "notes": ["The gradients are for atoms at rest. Vzz is the tensor's principal value of largest size. A coupling is the size of eQVzz/h, for the isotope's tabulated quadrupole moment Q (Stone, IAEA, INDC(NDS)-0833, 2021). A site's number counts its element's sites in the structure's order.", "We haven't compared a gradient at Ac with measurement, so the known error doesn't cover it.", "The values leave out spin–orbit coupling.", "The remaining notes are on the crystal's structure and ground state.", "The gap of a halide in r²SCAN+rVV10 is typically 25 to 35% too narrow, by our tests.", "With spin–orbit coupling a gap in r²SCAN+rVV10 is usually too narrow, so it needn't be nearer the real one than the gap without."], "caution": "Some of these results are doubtful; see the notes after them.", "values": {"sites": {"K1": {"Vzz_1e21_V_per_m2": 0.65, "asymmetry": 0.64, "isotope": "39K", "quadrupole_coupling_size_MHz": 0.953, "highest_NQR_line_MHz": 0.507}, "K2": {"Vzz_1e21_V_per_m2": 1.04, "asymmetry": 0.91, "isotope": "39K", "quadrupole_coupling_size_MHz": 1.51, "highest_NQR_line_MHz": 0.856}, "Ac": {"Vzz_1e21_V_per_m2": 3.75, "asymmetry": 0.49}, "Br1": {"Vzz_1e21_V_per_m2": 3.18, "asymmetry": 0.91, "Vzz_axis": "towards a neighbouring Ac", "isotope": "79Br", "quadrupole_coupling_size_MHz": 23.7, "highest_NQR_line_MHz": 13.4}, "Br2": {"Vzz_1e21_V_per_m2": 5.89, "asymmetry": 0.72, "Vzz_axis": "towards a neighbouring Ac", "isotope": "79Br", "quadrupole_coupling_size_MHz": 43.9, "highest_NQR_line_MHz": 23.8}, "Br3": {"Vzz_1e21_V_per_m2": -4.0, "asymmetry": 0.73, "Vzz_axis": "at 83° to its shortest bond (to Ac)", "isotope": "79Br", "quadrupole_coupling_size_MHz": 29.8, "highest_NQR_line_MHz": 16.2}}}, "structure": {"cell": {"a": 7.765, "b": 8.543, "c": 13.289, "beta": 121.95}, "sites": [["K", "2a", 0, 0, 0], ["K", "4e", 0.2003, 0.0923, 0.7388], ["Ac", "2d", 0.5, 0, 0.5], ["Br", "4e", 0.119, 0.1764, 0.4369], ["Br", "4e", 0.2499, 0.702, 0.4157], ["Br", "4e", 0.4106, 0.0696, 0.2533]], "relaxed_in": "r²SCAN+rVV10", "starting_structure": "a calculated one from the Alexandria database"}, "ground_state": {"method": "r²SCAN+rVV10", "program": "dft", "energy_above_hull_meV_per_atom": 58, "magnetic_order": "none"}, "notes_on_the_results": {"notes": ["By Löwdin's projections, Br1's p orbital along the axis of Vzz holds 1.81 electrons, and the two across it 1.87 each on average; Br2's p orbital along the axis of Vzz holds 1.81 electrons, and the two across it 1.88 each on average; Br3's p orbital along the axis of Vzz holds 1.88 electrons, and the two across it 1.84 each on average. These counts move charge from anions to cations, so they compare only between sites with like neighbours, and to about 0.03 electron. In our tests an imbalance of under 0.2 electron followed the gradient poorly.", "Where the asymmetry is near 1, Vzz's sign and axis say little."]}, "run_times": {"this_property": ["r²SCAN+rVV10 single point with electric field gradients (20 atoms, 60 k-points): 29 s on 16 vCPUs (Intel Xeon).", "r²SCAN+rVV10 single point (20 atoms, 60 k-points): 29 s on 16 vCPUs (Intel Xeon).", "Together these used 15 vCPU-minutes."]}}